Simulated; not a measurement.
{"formula": "Cu7S4", "space_group": "Pnma", "property": "orbital make-up of the electronic states", "method": {"name": "r²SCAN, with Löwdin's projections of the states", "program": "our DFT code", "known_error": "In our tests on 61 crystals, our DFT code and VASP agreed within 0.05 eV on a centre and 1 point on a share nine times in ten, but another choice of orbitals often changes a share by 10 to 60% of itself, and typically moves a centre by 0.1 eV, or by 0.3 for an early metal's d and 0.7 for a metal's p."}, "notes": ["Our DFT code projects the states on free atoms' orbitals, made orthogonal by Löwdin's method, and our own script averages over energy, so counts and shares are approximate.", "A shell's centre is the mean energy of the middle 80% of its filled states, over all its element's atoms, and its marks are the means around their 10% and 90% points. Its count includes its share of the bonds, so a formally empty shell has one too.", "Energies are from the Fermi level, and states are counted down to −12 eV, or −17 for S 3p. A shell may have gaps between its marks, so its centre is a mean and needn't be a level. Weight in a distant band can pull a mark far out, and the centre too.", "Densities of states are of both spins, and are converged to about 5%, except beside narrow peaks and in dips. Those at the Fermi level are averaged over about 0.1 eV, so beside a steep edge they take in its tail.", "The rest of the states lies in shells that aren't named, such as most elements' outer s, or in no orbital, as between the atoms. Most metals' empty p shells aren't projected on, so their neighbours' counts and shares take in part of that weight."], "values": {"filled_shells": {"Cu 3d": {"electrons_per_atom": 9.7, "centre_eV": -2.44, "lower_mark_eV": -4.2, "upper_mark_eV": -1.2}, "S 3p": {"electrons_per_atom": 5.0, "centre_eV": -4.55, "lower_mark_eV": -6.6, "upper_mark_eV": -0.7}}, "states_at_the_fermi_level_per_eV_per_atom": 0.39, "mean_states_per_eV_per_atom_in_ranges_from_the_fermi_level": {"−1.5 to 0 eV": 0.88, "−0.3 to 0 eV": 0.52, "0 to 0.3 eV": 0.28, "0 to 1.5 eV": 0.061}, "shares_at_the_fermi_level_percent": {"Cu 3d": 51, "S 3p": 44, "the rest": 5}, "states_at_the_fermi_level_per_eV_per_atom_of_its_element": {"Cu 3d": 0.31, "S 3p": 0.48}}, "structure": {"cell": {"a": 7.829, "b": 7.911, "c": 10.788}, "sites": [["Cu", "4c", 0.0145, 0.25, 0.0904], ["Cu", "4c", 0.0134, 0.25, 0.3434], ["Cu", "4c", 0.4211, 0.25, 0.8267], ["Cu", "8d", 0.1598, 0.0199, 0.9393], ["Cu", "8d", 0.2245, 0.089, 0.662], ["S", "4c", 0.2368, 0.25, 0.4845], ["S", "4c", 0.2886, 0.25, 0.0134], ["S", "8d", 0.0077, 0.0019, 0.2321]], "relaxed_in": "r²SCAN", "starting_structure": "a measured one from the Crystallography Open Database"}, "ground_state": {"method": "r²SCAN", "program": "our DFT code", "energy_above_hull_meV_per_atom": 6, "magnetic_order": "none"}, "notes_on_the_results": {"notes": ["Within 1.5 eV of the Fermi level the density of states, per eV and atom and averaged over about 0.1 eV, is highest (1.37) at the lower end of that range. Unaveraged, it is under 0.002, as in a gap or a very light band, from about +0.43 to +1.38 eV.", "The remaining notes are on the crystal's structure and ground state.", "The ground state's Fermi level lies about 0.4 eV below a gap of about 0.8 eV, with 4 holes between them for every 44 atoms."]}, "run_times": {"this_property": ["Our DFT code, r²SCAN single point with density of states (44 atoms, 100 k-points, 486-point k-mesh for the density of states): 4.8 min on 16 vCPUs (AMD EPYC)."]}}